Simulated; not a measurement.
{"series": "Loss of L from BF3L as a neutral molecule, in the gas", "what_changes": "the ligand L", "about": "These values are gathered from the members' own records, and the series may have further members that aren't given here. A pair of members is compared in the methods that have both. The methods disagree on it if two put it in opposite orders, each by more than any stated margin, and it's otherwise too close to tell if one is within that margin. Signs are counted likewise. A percentage is null where the mean size is within the margin. Agreement between methods doesn't show that they're right.", "quantities": [{"quantity": "the reaction's enthalpy at 298 K, in kJ/mol", "methods_and_checks": ["Single points, in Gaussian bases, on PBE0-D3(BJ) structures, with shared vibrational and spin–orbit terms. CCSD(T) is in a triple-zeta basis, with MP2's correction to quadruple zeta. A member may never have been made. The check that follows covers only the members that are marked as within it. On 25 measured binding enthalpies of neutral ligands (mostly CO on transition metals, and amines and ethers on group 13), ωB97M-V is off by a mean of 13 kJ/mol (12%), and misses the marks that were set beforehand."], "members": [{"member": "BF3(C2H4) (L = C2H4, ethylene)", "note": "It's within the check. In the lowest form found, C2H4 is only loosely held, over 1.3 times the sum of the covalent radii from the centre.", "ωB97M-V": 11.1, "PBE0-D3(BJ)": 10.0, "r²SCAN-D4": 12.5, "ωB97M(2)": 9.5, "CCSD(T)": 9.1}, {"member": "BF3(CO) (L = CO, carbonyl)", "note": "It's within the check. In the lowest form found, CO is only loosely held, over 1.3 times the sum of the covalent radii from the centre.", "ωB97M-V": 7.9, "PBE0-D3(BJ)": 7.7, "r²SCAN-D4": 8.1, "ωB97M(2)": 7.4, "CCSD(T)": 6.8}, {"member": "BF3(PH3) (L = PH3, phosphine)", "note": "It's within the check. In the lowest form found, PH3 is only loosely held, over 1.3 times the sum of the covalent radii from the centre.", "ωB97M-V": 9.9, "PBE0-D3(BJ)": 11.4, "r²SCAN-D4": 11.4, "ωB97M(2)": 8.5, "CCSD(T)": 7.4}, {"member": "BF3(PMe3) (L = PMe3, trimethylphosphine)", "note": "It's within the check.", "ωB97M-V": 63.4, "PBE0-D3(BJ)": 75.1, "r²SCAN-D4": 74.8, "ωB97M(2)": 61.9, "CCSD(T)": 57.1}, {"member": "BF3(AsH3) (L = AsH3, arsine)", "note": "It's within the check. In the lowest form found, AsH3 is only loosely held, over 1.3 times the sum of the covalent radii from the centre.", "ωB97M-V": 7.3, "PBE0-D3(BJ)": 7.5, "r²SCAN-D4": 7.4, "ωB97M(2)": 6.4, "CCSD(T)": 5.8}, {"member": "BF3(NH3) (L = NH3, ammine)", "note": "It's within the check.", "ωB97M-V": 84.3, "PBE0-D3(BJ)": 88.7, "r²SCAN-D4": 88.3, "ωB97M(2)": 84.1, "CCSD(T)": 82.3}, {"member": "BF3(NH2Me) (L = NH2Me, methylamine)", "note": "It's within the check.", "ωB97M-V": 106.6, "PBE0-D3(BJ)": 108.5, "r²SCAN-D4": 109.9, "ωB97M(2)": 107.2, "CCSD(T)": 105.9}, {"member": "BF3(NHMe2) (L = NHMe2, dimethylamine)", "note": "It's within the check.", "ωB97M-V": 118.4, "PBE0-D3(BJ)": 116.5, "r²SCAN-D4": 119.9, "ωB97M(2)": 119.7, "CCSD(T)": 119.3}, {"member": "BF3(NMe3) (L = NMe3, trimethylamine)", "note": "It's within the check.", "ωB97M-V": 122.1, "PBE0-D3(BJ)": 115.8, "r²SCAN-D4": 121.4, "ωB97M(2)": 123.8, "CCSD(T)": 124.2}, {"member": "BF3(py) (L = py, pyridine)", "note": "It's within the check.", "ωB97M-V": 100.4, "PBE0-D3(BJ)": 101.9, "r²SCAN-D4": 103.8, "ωB97M(2)": 100.0, "CCSD(T)": 98.1}, {"member": "BF3(NCMe) (L = NCMe, acetonitrile)", "note": "It's within the check. ", "ωB97M-V": 29.2, "PBE0-D3(BJ)": 33.2, "r²SCAN-D4": 34.2, "ωB97M(2)": 27.6, "CCSD(T)": 26.2}, {"member": "BF3(OH2) (L = OH2, aqua)", "note": "It's within the check.", "ωB97M-V": 33.8, "PBE0-D3(BJ)": 33.0, "r²SCAN-D4": 36.8, "ωB97M(2)": 30.5, "CCSD(T)": 29.4}, {"member": "BF3(OMe2) (L = OMe2, dimethyl ether)", "note": "It's within the check.", "ωB97M-V": 60.6, "PBE0-D3(BJ)": 53.8, "r²SCAN-D4": 60.5, "ωB97M(2)": 59.7, "CCSD(T)": 60.6}, {"member": "BF3(thf) (L = thf, tetrahydrofuran)", "note": "It's within the check.", "ωB97M-V": 72.4, "PBE0-D3(BJ)": 65.7, "r²SCAN-D4": 72.6, "ωB97M(2)": 70.9, "CCSD(T)": 71.4}, {"member": "BF3(SMe2) (L = SMe2, dimethyl sulfide)", "note": "It's within the check.", "ωB97M-V": 41.6, "PBE0-D3(BJ)": 46.3, "r²SCAN-D4": 50.1, "ωB97M(2)": 39.1, "CCSD(T)": 35.7}], "agreement": {"margin": 4.0, "all methods": {"on_each_member's_sign": {"agree": 15, "disagree": 0}, "on_each_pair's_order": {"agree": 95, "disagree": 1, "too_close_to_tell": 9}}, "PBE0-D3(BJ) against ωB97M-V": {"on_each_member's_sign": {"agree": 15, "disagree": 0}, "on_each_pair's_order": {"agree": 95, "disagree": 1, "too_close_to_tell": 9}, "mean_difference": 0.407, "mean_absolute_difference_as_percent_of_the_mean_size": 6.2, "mean_absolute_difference_in_changes_between_members_as_percent_of_their_mean_size": 11.3}, "r²SCAN-D4 against ωB97M-V": {"on_each_member's_sign": {"agree": 15, "disagree": 0}, "on_each_pair's_order": {"agree": 95, "disagree": 0, "too_close_to_tell": 10}, "mean_difference": 2.85, "mean_absolute_difference_as_percent_of_the_mean_size": 5.1, "mean_absolute_difference_in_changes_between_members_as_percent_of_their_mean_size": 7.4}, "ωB97M(2) against ωB97M-V": {"on_each_member's_sign": {"agree": 15, "disagree": 0}, "on_each_pair's_order": {"agree": 96, "disagree": 0, "too_close_to_tell": 9}, "mean_difference": -0.847, "mean_absolute_difference_as_percent_of_the_mean_size": 2.3, "mean_absolute_difference_in_changes_between_members_as_percent_of_their_mean_size": 3.1}, "CCSD(T) against ωB97M-V": {"on_each_member's_sign": {"agree": 15, "disagree": 0}, "on_each_pair's_order": {"agree": 96, "disagree": 0, "too_close_to_tell": 9}, "mean_difference": -1.98, "mean_absolute_difference_as_percent_of_the_mean_size": 4.1, "mean_absolute_difference_in_changes_between_members_as_percent_of_their_mean_size": 5.4}}}, {"quantity": "the length of the bond that breaks, in Å", "methods_and_checks": ["Relaxed in PBE0-D3(BJ), in the DFT code. On 33 measured gas-phase bond lengths, PBE0-D3(BJ) is off by a mean of 0.009 Å (0.5%), and passes the marks that were set beforehand."], "members": [{"member": "BF3(PMe3) (L = PMe3, trimethylphosphine)", "PBE0-D3(BJ)": 2.059}, {"member": "BF3(NH3) (L = NH3, ammine)", "PBE0-D3(BJ)": 1.67}, {"member": "BF3(NH2Me) (L = NH2Me, methylamine)", "PBE0-D3(BJ)": 1.655}, {"member": "BF3(NHMe2) (L = NHMe2, dimethylamine)", "PBE0-D3(BJ)": 1.656}, {"member": "BF3(NMe3) (L = NMe3, trimethylamine)", "PBE0-D3(BJ)": 1.667}, {"member": "BF3(py) (L = py, pyridine)", "PBE0-D3(BJ)": 1.656}, {"member": "BF3(NCMe) (L = NCMe, acetonitrile)", "PBE0-D3(BJ)": 1.757}, {"member": "BF3(OH2) (L = OH2, aqua)", "PBE0-D3(BJ)": 1.777}, {"member": "BF3(OMe2) (L = OMe2, dimethyl ether)", "PBE0-D3(BJ)": 1.678}, {"member": "BF3(thf) (L = thf, tetrahydrofuran)", "PBE0-D3(BJ)": 1.64}, {"member": "BF3(SMe2) (L = SMe2, dimethyl sulfide)", "PBE0-D3(BJ)": 2.148}]}]}